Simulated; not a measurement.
{"formula": "ScRhIrSn", "space_group": "I-4m2", "property": "Mössbauer parameters", "of": {"nucleus": "119Sn"}, "method": {"name": "r²SCAN", "program": "dft", "known_error": "In our tests its isomer shifts missed 27 measured ones by 0.12 mm/s on average, and its splittings were typically a quarter off, and too large for tin(II)."}, "notes": ["The parameters are for atoms at rest. Velocities are for the γ ray of 23.87 keV. The splitting has the sign of eQVzz, for the excited level's tabulated quadrupole moment Q of −132 mb (Stone, IAEA, INDC(NDS)-0833, 2021).", "The isomer shift is against CaSnO₃ or SnO₂, from the density at the nucleus by a straight line that is fitted to the measured shifts of 27 sites. How well it ranks similar crystals hasn't been tested.", "Spin–orbit coupling is left out, which can move the gradients at and beside Ir and Sn. In our tests it moved some heavy elements' by next to nothing, and Bi's in Bi₂Se₃ by over half."], "structure": {"cell": {"a": 4.313, "c": 7.085}, "sites": [["Sc", "2a", 0, 0, 0], ["Rh", "2c", 0, 0.5, 0.25], ["Ir", "2d", 0, 0.5, 0.75], ["Sn", "2b", 0, 0, 0.5]], "relaxed_in": "r²SCAN", "starting_structure": "a calculated one from the Alexandria database"}, "values": {"sites": {"Sn": {"isomer_shift_mm_per_s": 1.3, "quadrupole_splitting_mm_per_s": -0.06, "Vzz_1e21_V_per_m2": 0.74, "asymmetry": 0, "Vzz_axis": "along c"}}}, "ground_state": {"method": "r²SCAN", "program": "dft", "energy_above_hull_meV_per_atom": 0, "magnetic_order": "none"}, "notes_on_the_results": {"notes": ["By Löwdin's projections, Sn's valence shell holds 1.32 s and 2.93 p electrons, of which the p orbital along the axis of Vzz holds 0.99 electrons, and the two across it 0.97 each on average. These counts move charge from anions to cations, so they compare only between sites with like neighbours, and to about 0.03 electron. In our tests an imbalance of under 0.2 electron followed the gradient poorly. In a few test crystals an s electron was worth about +3.6 mm/s of shift, and a p electron −0.4.", "The remaining notes are on the crystal's structure and ground state.", "The crystal's relaxation began in space group F-43m with 4 atoms in the primitive cell, and didn't keep that symmetry."]}, "run_times": {"this_property": ["r²SCAN single point with electric field gradients (8 atoms, 3,072 k-points): 19 s on 16 vCPUs (AMD EPYC).", "r²SCAN single point with electric field gradients (8 atoms, 1,440 k-points): 33 s on 4 vCPUs (AMD EPYC).", "r²SCAN single point (8 atoms, 1,728 k-points): 75 s on 4 vCPUs (AMD EPYC).", "Together these used 12 vCPU-minutes."]}}